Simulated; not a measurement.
{"formula": "Np(BH4)4", "space_group": "P4_2/nmc", "property": "orbital make-up of the electronic states", "method": {"name": "r²SCAN+rVV10, with Löwdin's projections of the states", "program": "our DFT code", "known_error": "In our tests on 61 crystals, our DFT code and VASP agreed within 0.05 eV on a centre and 1 point on a share nine times in ten, but another choice of orbitals often changes a share by 10 to 60% of itself, and typically moves a centre by 0.1 eV, or by 0.3 for an early metal's d and 0.7 for a metal's p."}, "notes": ["Our DFT code projects the states on free atoms' orbitals, made orthogonal by Löwdin's method, and our own script averages over energy, so counts and shares are approximate.", "A shell's centre is the mean energy of the middle 80% of its filled states, over all its element's atoms, and its marks are the means around their 10% and 90% points. Its count includes its share of the bonds, so a formally empty shell has one too.", "Energies are from the valence-band top, and states are counted down to −12 eV, or −17 for Np 6d and B 2p. A shell may have gaps between its marks, so its centre is a mean and needn't be a level. Weight in a distant band can pull a mark far out, and the centre too.", "In reality the 5f states of Np are much changed by spin–orbit coupling and by correlation, which are left out, so their figures are only a rough guide.", "The shares of the highest filled and the lowest empty state are means over any states that are degenerate with them. Those within 0.3 eV can differ, since a flatter band nearby can outweigh that state.", "The rest of the states lies in shells that aren't named, such as most elements' outer s, or in no orbital, as between the atoms. Most metals' empty p shells aren't projected on, so their neighbours' counts and shares take in part of that weight.", "The d shell of Np is wide enough to take in part of the neighbours' states, so its weight in the filled states can be too high.", "The remaining notes are on the crystal's structure and ground state.", "A partly filled 5f shell has several states in r²SCAN, and a calculation can end in one that is up to 0.1 eV per atom above the lowest, with another gap and another ranking of the magnetic orders.", "The ground state's moments on neptunium are the spins alone, without the orbital moments that spin–orbit coupling brings. The real moments on neptunium, and their order, may be quite different, or they may vanish.", "r²SCAN puts the filled 5f levels of neptunium too high and the empty ones too low, so the real gap may be much wider than r²SCAN's.", "r²SCAN+rVV10 can choose the wrong magnetic order, or give one to a crystal that really has none."], "caution": "The crystal's structure or ground state is in some doubt; see the notes after the results.", "structure": {"origin_choice": 2, "cell": {"a": 8.391, "c": 5.905}, "sites": [["Np", "2a", 0.75, 0.25, 0.75], ["B", "8g", 0.25, 0.5154, 0.0009], ["H", "8g", 0.25, 0.0171, 0.2077], ["H", "8g", 0.25, 0.0972, 0.8788], ["H", "16h", 0.1059, 0.6326, 0.5242]], "relaxed_in": "r²SCAN+rVV10", "starting_structure": "a measured one from the Crystallography Open Database"}, "values": {"filled_shells": {"Np 6d": {"electrons_per_atom": 2.3, "centre_eV": -3.76, "lower_mark_eV": -7.2, "upper_mark_eV": -2.2}, "Np 5f": {"electrons_per_atom": 3.8, "centre_eV": -0.46, "lower_mark_eV": -2.1, "upper_mark_eV": 0.0}, "B 2p": {"electrons_per_atom": 2.5, "centre_eV": -2.25, "lower_mark_eV": -3.1, "upper_mark_eV": -1.5}, "H 1s": {"electrons_per_atom": 0.9, "centre_eV": -3.28, "lower_mark_eV": -7.4, "upper_mark_eV": -1.5}}, "shares_within_0.3_eV_of_the_valence_band_top_percent": {"Np 5f": 94, "H 1s": 3, "B 2p": 1, "Np 6d": 1, "the rest": 1}, "shares_within_0.3_eV_of_the_conduction_band_bottom_percent": {"Np 5f": 97, "H 1s": 1, "B 2p": 1, "Np 6d": 1}, "shares_of_the_highest_filled_state_percent": {"Np 5f": 93, "H 1s": 3, "B 2p": 2, "Np 6d": 1}, "shares_of_the_lowest_empty_state_percent": {"Np 5f": 97, "H 1s": 1, "B 2p": 1, "Np 6d": 1}, "other_spins_edge_below_the_valence_band_top_eV": 1.26, "other_spins_edge_above_the_conduction_band_bottom_eV": 0.94, "top_and_bottom_have_opposite_spins": false}, "ground_state": {"method": "r²SCAN+rVV10", "program": "our DFT code", "energy_above_hull_meV_per_atom": 51, "magnetic_order": "ferromagnetic", "kind_of_order_is_decided_in_this_method": false}, "notes_on_the_results": {"notes": ["The remaining notes are on the crystal's structure and ground state.", "Its volume ends 6% smaller than in the measured structure from which it began. The calculation leaves out thermal and zero-point expansion.", "The magnetic order is undecided, since the lowest states are too close to rank with confidence.", "A distortion to a lower symmetry strains the crystal by up to 2.1% and shifts atoms by up to 0.06 Å, which is averaged out in the structure that is given."]}, "run_times": {"this_property": ["Our DFT code, r²SCAN+rVV10 single point with density of states (84 atoms, 45 k-points, 250-point k-mesh for the density of states, spin-polarised): 2.5 min on 16 vCPUs (AMD EPYC)."]}}